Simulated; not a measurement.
{"formula": "C4H6N8O4", "space_group": "Fdd2", "property": "relaxed structure and formation energy", "method": {"name": "r²SCAN+rVV10", "program": "dft", "known_error": "On molecular and organic crystals with hydrogen in our tests, none with a Hubbard U, it put 14 formation energies 0.1 eV per atom below their measured enthalpies, and made volumes 5% too small, on average. Its competing phases and elements may have used any of our builds. Put on one zero, their energies agreed within 0.13 meV per atom in nine of ten, but about one magnetic run in fifty ended in another state."}, "notes": ["The hull is built from a list of measured and predicted phases of these elements, in the same method. Most of those were relaxed by a learned potential and then loosely by DFT, which in a few left the potential's cell as it was.", "The formation energy leaves out zero-point energy, which matters with so much hydrogen, and in our tests those of compounds rich in N–H bonds lay 0.06 to 0.19 eV per atom below their measured enthalpies.", "The cohesive energy is relative to free atoms, and not to free molecules.", "An organic compound can lie far above the hull and still keep, since its bonds change only over high barriers.", "The groups are judged by their atoms' distances, and leave out bonds to metals.", "A label such as C1 counts that element's sites, in the structure's order.", "The formation energy is relative to graphite, H₂ molecules, O₂ molecules and N₂ molecules.", "Our list of phases has no other structure of this formula, so none was compared.", "In a crystal of molecules, the gap in r²SCAN+rVV10 was typically 35 to 45% narrower than by G₀W₀ in our tests."], "values": {"formation_energy_eV_per_atom": -0.148, "energy_above_hull_meV_per_atom": 432, "cohesive_energy_eV_per_atom": 4.45, "band_gap_eV": 3.45, "gap_is_direct": false, "least_direct_gap_eV": 3.5, "density_g_per_cm3": 1.94, "volume_Å3_per_atom": 8.96, "magnetic_order": "none", "covalent_groups_of_non_metals_per_formula_unit": {"C4H6N8O4": 1}, "dimensions_of_bonding": 0, "is_polar": true, "nearest_neighbours_Å": {"H–N": 1.02, "C–H": 1.09, "O–N": 1.24, "N–N": 1.33, "C–N": 1.34}, "neighbours": {"C1": "1 H at 1.09 Å, 2 N at 1.45 Å and 1 C at 1.56 Å", "C2": "3 N at 1.34 Å", "H1 and H3": "1 N at 1.02 to 1.03 Å, facing 1 O at 1.81 to 1.85 Å (N–H···O 158 to 172°)", "H2": "1 C at 1.09 Å", "O1 and O2": "1 N at 1.24 to 1.26 Å", "N1 and N4": "1 H at 1.02 to 1.03 Å and 2 C at 1.34 to 1.45 Å (C–N–C 111 to 112°)", "N2": "2 O at 1.24 and 1.26 Å and 1 N at 1.33 Å", "N3": "1 N at 1.33 Å and 1 C at 1.34 Å (N–N–C 118°)"}, "lowest_mixture_of_other_formulas": [{"formula": "NH4HCO3", "space_group": "Pccn", "share_of_atoms": 0.455, "formation_energy_eV_per_atom": -0.965, "structure_is_from": "the Materials Project"}, {"formula": "N2", "space_group": "P4_2/mnm", "share_of_atoms": 0.273, "formation_energy_eV_per_atom": -0.047, "structure_is_from": "the Materials Project"}, {"formula": "C3H3O3N3", "space_group": "C2/c", "share_of_atoms": 0.182, "formation_energy_eV_per_atom": -0.711, "structure_is_from": "the Materials Project"}, {"formula": "C", "share_of_atoms": 0.091}], "energy_above_that_mixture_meV_per_atom": 432}, "measured": ["Measured at 295 K: a = 14.402 Å, b = 27.795 Å and c = 4.152 Å (Flippen-Anderson et al., Acta Crystallographica C, 1994; COD 2009759). The relaxed volume is 5.1% smaller. In the measured cell, the relaxed fractional coordinates put every atom but H within 0.14 Å of its measured place, and every H within 0.26 Å. A measured place of H is often rough, above all where it was found with X-rays, which hardly see H and put it too near the atom that it is bonded to.", "Measured: volume 9.44 Å³/atom (295 K, diffraction)."], "structure": {"cell": {"a": 14.369, "b": 27.378, "c": 4.009}, "sites": [["C", "16b", 0.0228, 0.0258, 0], ["C", "16b", 0.116, 0.4708, 0.7828], ["H", "16b", 0.0435, 0.4064, 0.6587], ["H", "16b", 0.0431, 0.0404, 0.7586], ["H", "16b", 0.0945, 0.2935, 0.493], ["O", "16b", 0.0136, 0.344, 0.5225], ["O", "16b", 0.0968, 0.1286, 0.7028], ["N", "16b", 0.0479, 0.4436, 0.6515], ["N", "16b", 0.0501, 0.1629, 0.8133], ["N", "16b", 0.0612, 0.2096, 0.7269], ["N", "16b", 0.1033, 0.0183, 0.2123]], "relaxed_in": "r²SCAN+rVV10", "before_relaxation": {"source": "a measured one from the Crystallography Open Database", "space_group": "Fdd2", "cell": {"a": 14.402, "b": 27.795, "c": 4.152}, "sites": [["C", "16b", 0.0235, 0.0251, 0], ["C", "16b", 0.1161, 0.4702, 0.7691], ["H", "16b", 0.042, 0.4107, 0.6698], ["H", "16b", 0.043, 0.0382, 0.7968], ["H", "16b", 0.1, 0.2909, 0.4598], ["O", "16b", 0.0142, 0.3462, 0.4714], ["O", "16b", 0.0977, 0.1288, 0.6628], ["N", "16b", 0.0458, 0.4442, 0.6495], ["N", "16b", 0.0499, 0.1617, 0.7734], ["N", "16b", 0.0608, 0.2084, 0.7012], ["N", "16b", 0.1047, 0.017, 0.2034]]}}, "notes_on_the_results": {"notes": ["DFT reaches this structure both by itself and after a learned potential has taken the relaxation's first steps. No distortion of lower symmetry was looked for, except any that an order of spins or orbitals brings, so the crystal may be unstable against one.", "Its volume ends 5% smaller than in the measured structure from which it began. The calculation leaves out thermal and zero-point expansion.", "The strongest bonds, judged by their lengths, form separate C₄H₆O₄N₈ groups, and the shortest contact between those is H–O at 1.81 Å. Between atoms other than H it is O–O at 2.81 Å.", "The relaxed crystal is itself among the listed phases, and the Materials Project or the COD lists a sample in its space group.", "No moments survive from a start with parallel spins.", "The band gap is indirect, from the zone-boundary point k = (0.5, 0.5, 0.5) to a point near k = (0.98, 1, 0.32). The least direct gap lies at the zone-boundary point k = (0.5, 0.5, 0.5). Here k is in the reciprocal axes of the conventional cell."]}, "run_times": {"relaxation_and_ground_state": ["The learned potential PET-MAD, first guess at the structure, which DFT may not use (44 atoms): 30 s on 4 vCPUs (AMD EPYC).", "r²SCAN+rVV10 single point, 2 runs (44 atoms, 36 k-points, spin-polarised): 13 to 17 s each on 16 vCPUs (AMD EPYC).", "r²SCAN+rVV10 relaxation, 4 runs (44 atoms): from 16 s (20 k-points, 10 steps) to 35 s (36 k-points, 14 steps) on 16 vCPUs (AMD EPYC), summing to 92 s.", "r²SCAN+rVV10 single point with band energies, 3 runs (44 atoms, 36 k-points): from 13 s (bands at 15 k-points) to 18 s (bands at 44 k-points) on 16 vCPUs (AMD EPYC), summing to 46 s.", "Together these used 47 vCPU-minutes."]}}